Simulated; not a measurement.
{"material": "amorphous Hf₀.₉P₀.₁O₂.₀₅ on GaN", "family": "amorphous insulators on GaN and silicon carbide", "design": {"channel": "GaN", "host": "Hf", "guest": "P", "share": 0.1, "nitrogen": 0}, "what": "one periodic stack of amorphous Hf₀.₉P₀.₁O₂.₀₅ and GaN(0001), with two interfaces", "formula": "Ga120Hf32H18N120O83P4", "method": "Quenched from the melt with the learned potential PET-MAD, and partly relaxed in r²SCAN with the channel's inner planes held. The barriers use this stack's line-up, HSE06 edges for the channel, and dielectric-dependent PBE0 edges for the vibrating glass. The channel is two mirrored halves, whose backs are capped with hydrogen and face each other across a gap.", "check_against_measurements": {"summary": "Barriers for holes were compared with 18 photoemission values from three groups, mostly of simple oxides on GaN. A change of insulator within one group's values was 0.63 eV off, against 1.03 eV for predicting no change, but among the metal oxides alone it was hardly better than predicting no change. Barriers for electrons failed the same check (1.6 eV off, no better than no change), and oxynitrides, the interface's own dipole and the other properties are unchecked.", "properties": {"barrier for holes": {"bar": "missed, with an error in a change of 0.63 eV, where 0.5 was allowed and predicting no change gives 1.03", "least_change_taken_as_resolved": "0.65 eV"}}, "failed": {"barrier for electrons": "an error in a change of 1.63 eV, against a bar of 0.50 and 1.60 for predicting no change"}}, "known_limit": "Against 12 measured cases on GaN and SiC, ten of this method's conduction edges were within about 0.8 eV, as often high as low. MgO's was about 3 eV too low, and that of an oxide of Al and Ti 1.5 eV too high. So a change in the barrier for electrons between insulators was no better than predicting none.", "caveats": ["By our own rule, a cell is partly crystallised if its cations' strongest Bragg peak is over half a perfect crystal's. Glassy ones have 0.15 to 0.4 of it, and some lie between.", "The hybrid's gaps of these glasses can miss those of real films by about 2 eV either way. Silica's is 9.9 eV against a measured 8.9 (Afanas'ev and Stesmans, 2000), and MgO's barriers on GaN are 2.3 eV for holes and 0.1 for electrons, against a measured 1.2 and 2.8 (Supardan and colleagues, 2019)."], "against_photoemission": "This very pair wasn't compared. In the check's HfO₂ on GaN, the barrier for holes is 0.31 eV above the median of 2 series of measurements (whose values span 1.3 eV). This design may miss by another amount.", "quench_ps": 13.8, "partly_crystallised": false, "strongest_bragg_peak_of_the_cations": 0.228, "barriers_ev": {"electrons": 2.552, "holes": 0.692}, "r2scan_gap_at_one_k_point_ev": 2.299, "largest_force_left_ev_angstrom": 0.108, "structure_from_learned_potential": {"lattice_angstrom": [[9.567, 5.524, 0.0], [-9.567, 5.524, 0.0], [0.0, 0.0, 45.866]], "sites_fractional": [["Ga", 0.0014, 0.504, 0.6094], ["Ga", 0.1674, 0.8381, 0.6124], ["Ga", 0.9956, 0.0012, 0.6082], ["Ga", 0.172, 0.345, 0.6119], ["Ga", 0.3348, 0.6705, 0.6105], ["Ga", 0.3314, 0.1668, 0.6139], ["Ga", 0.4983, 0.5049, 0.6122], ["Ga", 0.6641, 0.8386, 0.611], ["Ga", 0.5021, 0.0035, 0.6112], ["Ga", 0.6685, 0.3372, 0.6119], ["Ga", 0.8313, 0.6688, 0.6128], ["Ga", 0.8414, 0.1714, 0.6092], ["N", 0.1683, 0.673, 0.5979], ["N", 0.3342, 0.0046, 0.5979], ["N", 0.1673, 0.1715, 0.5994], ["N", 0.3357, 0.5051, 0.596], ["N", 0.4975, 0.837, 0.5966], ["N", 0.4982, 0.3351, 0.5996], ["N", 0.6663, 0.6706, 0.5987], ["N", 0.8324, 0.0027, 0.5958], ["N", 0.6725, 0.1717, 0.598], ["N", 0.8315, 0.5043, 0.5976], ["N", 0.9971, 0.8339, 0.5979], ["N", 0.0052, 0.338, 0.5963], ["Ga", 0.1676, 0.668, 0.5552], ["Ga", 0.3333, 0.0006, 0.5555], ["Ga", 0.168, 0.1684, 0.5556], ["Ga", 0.3338, 0.5007, 0.5545], ["Ga", 0.4995, 0.8337, 0.5547], ["Ga", 0.4994, 0.3334, 0.556], ["Ga", 0.6666, 0.667, 0.5556], ["Ga", 0.8326, 0.0, 0.5539], ["Ga", 0.6673, 0.1672, 0.5551], ["Ga", 0.8326, 0.5006, 0.5551], ["Ga", 0.9994, 0.8322, 0.5551], ["Ga", 0.0013, 0.3339, 0.5544], ["N", 0.0, 0.5, 0.5412], ["N", 0.1667, 0.8333, 0.5412], ["N", 0.0, 0.0, 0.5412], ["N", 0.1667, 0.3333, 0.5412], ["N", 0.3333, 0.6667, 0.5412], ["N", 0.3333, 0.1667, 0.5412], ["N", 0.5, 0.5, 0.5412], ["N", 0.6667, 0.8333, 0.5412], ["N", 0.5, 0.0, 0.5412], ["N", 0.6667, 0.3333, 0.5412], ["N", 0.8333, 0.6667, 0.5412], ["N", 0.8333, 0.1667, 0.5412], ["Ga", 0.0, 0.5, 0.4985], ["Ga", 0.1667, 0.8333, 0.4985], ["Ga", 0.0, 0.0, 0.4985], ["Ga", 0.1667, 0.3333, 0.4985], ["Ga", 0.3333, 0.6667, 0.4985], ["Ga", 0.3333, 0.1667, 0.4985], ["Ga", 0.5, 0.5, 0.4985], ["Ga", 0.6667, 0.8333, 0.4985], ["Ga", 0.5, 0.0, 0.4985], ["Ga", 0.6667, 0.3333, 0.4985], ["Ga", 0.8333, 0.6667, 0.4985], ["Ga", 0.8333, 0.1667, 0.4985], ["N", 0.1667, 0.6667, 0.4845], ["N", 0.3333, 1.0, 0.4845], ["N", 0.1667, 0.1667, 0.4845], ["N", 0.3333, 0.5, 0.4845], ["N", 0.5, 0.8333, 0.4845], ["N", 0.5, 0.3333, 0.4845], ["N", 0.6667, 0.6667, 0.4845], ["N", 0.8333, 1.0, 0.4845], ["N", 0.6667, 0.1667, 0.4845], ["N", 0.8333, 0.5, 0.4845], ["N", 0.0, 0.8333, 0.4845], ["N", 1.0, 0.3333, 0.4845], ["Ga", 0.1667, 0.6667, 0.4419], ["Ga", 0.3333, 1.0, 0.4419], ["Ga", 0.1667, 0.1667, 0.4419], ["Ga", 0.3333, 0.5, 0.4419], ["Ga", 0.5, 0.8333, 0.4419], ["Ga", 0.5, 0.3333, 0.4419], ["Ga", 0.6667, 0.6667, 0.4419], ["Ga", 0.8333, 1.0, 0.4419], ["Ga", 0.6667, 0.1667, 0.4419], ["Ga", 0.8333, 0.5, 0.4419], ["Ga", 0.0, 0.8333, 0.4419], ["Ga", 1.0, 0.3333, 0.4419], ["N", 0.0, 0.5, 0.4279], ["N", 0.1667, 0.8333, 0.4279], ["N", 0.0, 0.0, 0.4279], ["N", 0.1667, 0.3333, 0.4279], ["N", 0.3333, 0.6667, 0.4279], ["N", 0.3333, 0.1667, 0.4279], ["N", 0.5, 0.5, 0.4279], ["N", 0.6667, 0.8333, 0.4279], ["N", 0.5, 0.0, 0.4279], ["N", 0.6667, 0.3333, 0.4279], ["N", 0.8333, 0.6667, 0.4279], ["N", 0.8333, 0.1667, 0.4279], ["Ga", 0.0, 0.5, 0.3852], ["Ga", 0.1667, 0.8333, 0.3852], ["Ga", 0.0, 0.0, 0.3852], ["Ga", 0.1667, 0.3333, 0.3852], ["Ga", 0.3333, 0.6667, 0.3852], ["Ga", 0.3333, 0.1667, 0.3852], ["Ga", 0.5, 0.5, 0.3852], ["Ga", 0.6667, 0.8333, 0.3852], ["Ga", 0.5, 0.0, 0.3852], ["Ga", 0.6667, 0.3333, 0.3852], ["Ga", 0.8333, 0.6667, 0.3852], ["Ga", 0.8333, 0.1667, 0.3852], ["N", 0.1667, 0.6667, 0.3713], ["N", 0.3333, 1.0, 0.3713], ["N", 0.1667, 0.1667, 0.3713], ["N", 0.3333, 0.5, 0.3713], ["N", 0.5, 0.8333, 0.3713], ["N", 0.5, 0.3333, 0.3713], ["N", 0.6667, 0.6667, 0.3713], ["N", 0.8333, 1.0, 0.3713], ["N", 0.6667, 0.1667, 0.3713], ["N", 0.8333, 0.5, 0.3713], ["N", 0.0, 0.8333, 0.3713], ["N", 1.0, 0.3333, 0.3713], ["H", 0.3333, 1.0, 0.349], ["H", 0.1667, 0.1667, 0.349], ["H", 0.3333, 0.5, 0.349], ["H", 0.5, 0.8333, 0.349], ["H", 0.6667, 0.6667, 0.349], ["H", 0.6667, 0.1667, 0.349], ["H", 0.8333, 0.5, 0.349], ["H", 0.0, 0.8333, 0.349], ["H", 1.0, 0.3333, 0.349], ["Ga", 0.9992, 0.4979, 0.0004], ["Ga", 0.1712, 0.8369, 0.0025], ["Ga", 0.0011, 0.0003, 0.0019], ["Ga", 0.1666, 0.3372, 0.9969], ["Ga", 0.3401, 0.665, 0.9993], ["Ga", 0.3344, 0.1627, 0.0026], ["Ga", 0.4982, 0.4999, 0.0007], ["Ga", 0.6722, 0.835, 0.9995], ["Ga", 0.5014, 0.0008, 0.9987], ["Ga", 0.673, 0.3379, 0.0012], ["Ga", 0.8348, 0.6683, 0.0017], ["Ga", 0.833, 0.1663, 0.9999], ["N", 0.1696, 0.6649, 0.013], ["N", 0.337, 0.9995, 0.0161], ["N", 0.1678, 0.1703, 0.0126], ["N", 0.3316, 0.4973, 0.0142], ["N", 0.5047, 0.8336, 0.0127], ["N", 0.5022, 0.3342, 0.0143], ["N", 0.6663, 0.6657, 0.0139], ["N", 0.8343, 0.0013, 0.0145], ["N", 0.6674, 0.1681, 0.0137], ["N", 0.8385, 0.5046, 0.0148], ["N", 0.0019, 0.8332, 0.0151], ["N", 0.0011, 0.3336, 0.0138], ["Ga", 0.1672, 0.6659, 0.0562], ["Ga", 0.3345, 1.0, 0.0576], ["Ga", 0.1668, 0.1682, 0.0562], ["Ga", 0.3324, 0.4992, 0.0564], ["Ga", 0.5006, 0.8335, 0.0559], ["Ga", 0.5007, 0.3339, 0.0568], ["Ga", 0.6663, 0.6666, 0.0567], ["Ga", 0.8329, 0.0002, 0.0568], ["Ga", 0.6665, 0.1664, 0.0563], ["Ga", 0.8344, 0.5006, 0.0572], ["Ga", 0.0004, 0.8333, 0.0573], ["Ga", 0.0006, 0.3332, 0.0562], ["N", 0.0, 0.5, 0.0706], ["N", 0.1667, 0.8333, 0.0706], ["N", 0.0, 0.0, 0.0706], ["N", 0.1667, 0.3333, 0.0706], ["N", 0.3333, 0.6667, 0.0706], ["N", 0.3333, 0.1667, 0.0706], ["N", 0.5, 0.5, 0.0706], ["N", 0.6667, 0.8333, 0.0706], ["N", 0.5, 0.0, 0.0706], ["N", 0.6667, 0.3333, 0.0706], ["N", 0.8333, 0.6667, 0.0706], ["N", 0.8333, 0.1667, 0.0706], ["Ga", 0.0, 0.5, 0.1133], ["Ga", 0.1667, 0.8333, 0.1133], ["Ga", 0.0, 0.0, 0.1133], ["Ga", 0.1667, 0.3333, 0.1133], ["Ga", 0.3333, 0.6667, 0.1133], ["Ga", 0.3333, 0.1667, 0.1133], ["Ga", 0.5, 0.5, 0.1133], ["Ga", 0.6667, 0.8333, 0.1133], ["Ga", 0.5, 0.0, 0.1133], ["Ga", 0.6667, 0.3333, 0.1133], ["Ga", 0.8333, 0.6667, 0.1133], ["Ga", 0.8333, 0.1667, 0.1133], ["N", 0.1667, 0.6667, 0.1272], ["N", 0.3333, 1.0, 0.1272], ["N", 0.1667, 0.1667, 0.1272], ["N", 0.3333, 0.5, 0.1272], ["N", 0.5, 0.8333, 0.1272], ["N", 0.5, 0.3333, 0.1272], ["N", 0.6667, 0.6667, 0.1272], ["N", 0.8333, 1.0, 0.1272], ["N", 0.6667, 0.1667, 0.1272], ["N", 0.8333, 0.5, 0.1272], ["N", 0.0, 0.8333, 0.1272], ["N", 1.0, 0.3333, 0.1272], ["Ga", 0.1667, 0.6667, 0.1699], ["Ga", 0.3333, 1.0, 0.1699], ["Ga", 0.1667, 0.1667, 0.1699], ["Ga", 0.3333, 0.5, 0.1699], ["Ga", 0.5, 0.8333, 0.1699], ["Ga", 0.5, 0.3333, 0.1699], ["Ga", 0.6667, 0.6667, 0.1699], ["Ga", 0.8333, 1.0, 0.1699], ["Ga", 0.6667, 0.1667, 0.1699], ["Ga", 0.8333, 0.5, 0.1699], ["Ga", 0.0, 0.8333, 0.1699], ["Ga", 1.0, 0.3333, 0.1699], ["N", 0.0, 0.5, 0.1838], ["N", 0.1667, 0.8333, 0.1838], ["N", 0.0, 0.0, 0.1838], ["N", 0.1667, 0.3333, 0.1838], ["N", 0.3333, 0.6667, 0.1838], ["N", 0.3333, 0.1667, 0.1838], ["N", 0.5, 0.5, 0.1838], ["N", 0.6667, 0.8333, 0.1838], ["N", 0.5, 0.0, 0.1838], ["N", 0.6667, 0.3333, 0.1838], ["N", 0.8333, 0.6667, 0.1838], ["N", 0.8333, 0.1667, 0.1838], ["Ga", 0.0, 0.5, 0.2265], ["Ga", 0.1667, 0.8333, 0.2265], ["Ga", 0.0, 0.0, 0.2265], ["Ga", 0.1667, 0.3333, 0.2265], ["Ga", 0.3333, 0.6667, 0.2265], ["Ga", 0.3333, 0.1667, 0.2265], ["Ga", 0.5, 0.5, 0.2265], ["Ga", 0.6667, 0.8333, 0.2265], ["Ga", 0.5, 0.0, 0.2265], ["Ga", 0.6667, 0.3333, 0.2265], ["Ga", 0.8333, 0.6667, 0.2265], ["Ga", 0.8333, 0.1667, 0.2265], ["N", 0.1667, 0.6667, 0.2405], ["N", 0.3333, 1.0, 0.2405], ["N", 0.1667, 0.1667, 0.2405], ["N", 0.3333, 0.5, 0.2405], ["N", 0.5, 0.8333, 0.2405], ["N", 0.5, 0.3333, 0.2405], ["N", 0.6667, 0.6667, 0.2405], ["N", 0.8333, 1.0, 0.2405], ["N", 0.6667, 0.1667, 0.2405], ["N", 0.8333, 0.5, 0.2405], ["N", 0.0, 0.8333, 0.2405], ["N", 1.0, 0.3333, 0.2405], ["H", 0.3333, 1.0, 0.2627], ["H", 0.1667, 0.1667, 0.2627], ["H", 0.3333, 0.5, 0.2627], ["H", 0.5, 0.8333, 0.2627], ["H", 0.6667, 0.6667, 0.2627], ["H", 0.6667, 0.1667, 0.2627], ["H", 0.8333, 0.5, 0.2627], ["H", 0.0, 0.8333, 0.2627], ["H", 1.0, 0.3333, 0.2627], ["O", 0.4709, 0.4787, 0.9605], ["Hf", 0.4979, 0.3264, 0.9428], ["O", 0.6982, 0.1785, 0.6928], ["O", 0.6975, 0.6261, 0.7046], ["O", 0.5453, 0.8045, 0.7078], ["O", 0.9772, 0.3313, 0.7623], ["O", 0.634, 0.7388, 0.761], ["O", 0.717, 0.8343, 0.9597], ["O", 0.6386, 0.435, 0.9109], ["O", 0.5944, 0.8595, 0.8067], ["O", 0.1751, 0.2674, 0.7427], ["O", 0.6099, 0.3837, 0.8564], ["Hf", 0.2614, 0.7068, 0.8736], ["Hf", 0.1787, 0.674, 0.9417], ["O", 0.1786, 0.0047, 0.9056], ["O", 0.1356, 0.0206, 0.7948], ["O", 0.0049, 0.1868, 0.9068], ["O", 0.6903, 0.3895, 0.9622], ["Hf", 0.6125, 0.9584, 0.6809], ["Hf", 0.9735, 0.3059, 0.9335], ["O", 0.0368, 0.3759, 0.8412], ["Hf", 0.5858, 0.3374, 0.8135], ["O", 0.8636, 0.1017, 0.8074], ["Hf", 0.6684, 0.4987, 0.741], ["O", 0.3547, 0.1502, 0.963], ["O", 0.2878, 0.6115, 0.8349], ["Hf", 0.3257, 0.0289, 0.7923], ["Hf", 0.2706, 0.6798, 0.7936], ["Hf", 0.8554, 0.3772, 0.6774], ["O", 0.3637, 0.5616, 0.7802], ["O", 0.9314, 0.9964, 0.7475], ["O", 0.515, 0.6072, 0.9038], ["Hf", 0.9791, 0.5157, 0.7443], ["O", 0.6743, 0.1352, 0.8605], ["O", 0.3492, 0.6558, 0.6506], ["O", 0.7561, 0.3244, 0.8076], ["O", 0.4633, 0.0047, 0.7051], ["O", 0.1529, 0.359, 0.9565], ["O", 0.1342, 0.6682, 0.7224], ["Hf", 0.31, 0.3475, 0.7743], ["O", 0.3046, 0.8237, 0.9122], ["O", 0.1509, 0.8598, 0.6512], ["O", 0.83, 0.6343, 0.8868], ["O", 0.8683, 0.8626, 0.7964], ["Hf", 0.501, 0.1764, 0.6767], ["O", 0.0266, 0.6868, 0.9186], ["O", 0.985, 0.4792, 0.6479], ["O", 0.8396, 0.3639, 0.9093], ["O", 0.9471, 0.8103, 0.6948], ["O", 0.323, 0.1481, 0.6558], ["Hf", 0.6589, 0.2684, 0.8853], ["Hf", 0.2871, 0.8627, 0.7304], ["O", 0.8686, 0.8477, 0.916], ["Hf", 0.9315, 0.3148, 0.8053], ["O", 0.0694, 0.5615, 0.7855], ["O", 0.8388, 0.6944, 0.9595], ["Hf", 0.3481, 0.9966, 0.9346], ["Hf", 0.3407, 0.4974, 0.9258], ["O", 0.3432, 0.5302, 0.6968], ["O", 0.0714, 0.1644, 0.6888], ["O", 0.904, 0.1914, 0.6502], ["P", 0.3426, 0.5221, 0.6637], ["Hf", 0.634, 0.5704, 0.8773], ["O", 0.4141, 0.2437, 0.7835], ["Hf", 0.9895, 0.8608, 0.7639], ["O", 0.9899, 0.5018, 0.9582], ["Hf", 0.0179, 0.0556, 0.8228], ["O", 0.4721, 0.4702, 0.7433], ["Hf", 0.1687, 0.1802, 0.894], ["Hf", 0.1314, 0.9838, 0.6773], ["O", 0.2651, 0.4029, 0.8825], ["Hf", 0.2306, 0.3995, 0.8405], ["P", 0.9389, 0.0984, 0.6698], ["O", 0.8857, 0.6541, 0.7519], ["O", 0.5492, 0.2914, 0.7137], ["O", 0.3677, 0.7557, 0.7537], ["O", 0.508, 0.022, 0.6509], ["O", 0.3311, 0.3035, 0.9204], ["O", 0.2096, 0.3921, 0.6515], ["O", 0.1941, 0.5557, 0.9084], ["O", 0.3452, 0.8699, 0.8115], ["O", 0.7441, 0.0865, 0.7485], ["Hf", 0.018, 0.8241, 0.8859], ["O", 0.1962, 0.8446, 0.9628], ["O", 0.3317, 0.6421, 0.9589], ["P", 0.8512, 0.8414, 0.9484], ["O", 0.6651, 0.3245, 0.6526], ["O", 0.6531, 0.6749, 0.8416], ["O", 0.1423, 0.2803, 0.8022], ["O", 0.1768, 0.8546, 0.7667], ["O", 0.8438, 0.1783, 0.9605], ["O", 0.4228, 0.4392, 0.8196], ["P", 0.8296, 0.665, 0.6866], ["Hf", 0.4549, 0.6478, 0.7343], ["O", 0.7549, 0.3731, 0.7473], ["O", 0.4708, 0.5125, 0.6522], ["O", 0.1779, 0.1882, 0.8501], ["O", 0.4794, 0.124, 0.8235], ["O", 0.9682, 0.9994, 0.65], ["O", 0.8053, 0.6518, 0.6536], ["O", 0.9777, 0.935, 0.8571], ["O", 0.6499, 0.5146, 0.7872], ["O", 0.9684, 0.3645, 0.7099], ["O", 0.4905, 0.9967, 0.9596], ["Hf", 0.5426, 0.9763, 0.8344], ["O", 0.8254, 0.0332, 0.6932], ["Hf", 0.6202, 0.1669, 0.7357], ["Hf", 0.9825, 0.2001, 0.7318], ["Hf", 0.5688, 0.6352, 0.8034], ["O", 0.8608, 0.5456, 0.6968], ["O", 0.4971, 0.1665, 0.9116], ["O", 0.9822, 0.9632, 0.9623], ["O", 0.2132, 0.986, 0.7141], ["Hf", 0.7516, 0.9431, 0.7754], ["O", 0.6665, 0.8864, 0.6482], ["Hf", 0.8379, 0.5325, 0.9292], ["O", 0.4487, 0.041, 0.7592], ["O", 0.132, 0.7659, 0.8616], ["O", 0.4536, 0.8526, 0.8657]]}, "structure_after_r2scan": {"lattice_angstrom": [[9.567, 5.524, 0.0], [-9.567, 5.524, 0.0], [0.0, 0.0, 45.866]], "sites_fractional": [["Ga", 0.999, 0.5005, 0.61], ["Ga", 0.1646, 0.8347, 0.6137], ["Ga", 0.9932, 0.9969, 0.6086], ["Ga", 0.1693, 0.3409, 0.612], ["Ga", 0.3328, 0.6669, 0.6111], ["Ga", 0.3274, 0.1623, 0.615], ["Ga", 0.4962, 0.5014, 0.6124], ["Ga", 0.6616, 0.8347, 0.611], ["Ga", 0.4996, 0.0002, 0.6109], ["Ga", 0.6664, 0.3336, 0.6119], ["Ga", 0.8276, 0.6641, 0.6126], ["Ga", 0.8391, 0.1679, 0.6093], ["N", 0.1664, 0.6702, 0.5985], ["N", 0.3306, 0.0012, 0.5984], ["N", 0.1647, 0.1677, 0.5997], ["N", 0.3334, 0.5018, 0.5962], ["N", 0.4951, 0.8333, 0.5967], ["N", 0.4952, 0.331, 0.5999], ["N", 0.6635, 0.6671, 0.5984], ["N", 0.8305, 0.9994, 0.5959], ["N", 0.6707, 0.1684, 0.5978], ["N", 0.8297, 0.5009, 0.5975], ["N", 0.9951, 0.8301, 0.5983], ["N", 0.0031, 0.3348, 0.5965], ["Ga", 0.1674, 0.668, 0.5556], ["Ga", 0.3326, 0.0003, 0.5558], ["Ga", 0.1678, 0.1679, 0.5558], ["Ga", 0.3336, 0.5005, 0.5547], ["Ga", 0.4991, 0.8332, 0.5548], ["Ga", 0.4987, 0.3328, 0.5563], ["Ga", 0.6662, 0.6666, 0.5556], ["Ga", 0.8324, 0.9997, 0.5541], ["Ga", 0.6672, 0.167, 0.5551], ["Ga", 0.8325, 0.5002, 0.5552], ["Ga", 0.9993, 0.8318, 0.5553], ["Ga", 0.0011, 0.3337, 0.5545], ["N", 0.0, 0.5, 0.5412], ["N", 0.1667, 0.8333, 0.5412], ["N", 0.0, 0.0, 0.5412], ["N", 0.1667, 0.3333, 0.5412], ["N", 0.3333, 0.6667, 0.5412], ["N", 0.3333, 0.1667, 0.5412], ["N", 0.5, 0.5, 0.5412], ["N", 0.6667, 0.8333, 0.5412], ["N", 0.5, 0.0, 0.5412], ["N", 0.6667, 0.3333, 0.5412], ["N", 0.8333, 0.6667, 0.5412], ["N", 0.8333, 0.1667, 0.5412], ["Ga", 0.0, 0.5, 0.4985], ["Ga", 0.1667, 0.8333, 0.4985], ["Ga", 0.0, 0.0, 0.4985], ["Ga", 0.1667, 0.3333, 0.4985], ["Ga", 0.3333, 0.6667, 0.4985], ["Ga", 0.3333, 0.1667, 0.4985], ["Ga", 0.5, 0.5, 0.4985], ["Ga", 0.6667, 0.8333, 0.4985], ["Ga", 0.5, 0.0, 0.4985], ["Ga", 0.6667, 0.3333, 0.4985], ["Ga", 0.8333, 0.6667, 0.4985], ["Ga", 0.8333, 0.1667, 0.4985], ["N", 0.1667, 0.6667, 0.4845], ["N", 0.3333, 1.0, 0.4845], ["N", 0.1667, 0.1667, 0.4845], ["N", 0.3333, 0.5, 0.4845], ["N", 0.5, 0.8333, 0.4845], ["N", 0.5, 0.3333, 0.4845], ["N", 0.6667, 0.6667, 0.4845], ["N", 0.8333, 1.0, 0.4845], ["N", 0.6667, 0.1667, 0.4845], ["N", 0.8333, 0.5, 0.4845], ["N", 0.0, 0.8333, 0.4845], ["N", 1.0, 0.3333, 0.4845], ["Ga", 0.1667, 0.6667, 0.4419], ["Ga", 0.3333, 1.0, 0.4419], ["Ga", 0.1667, 0.1667, 0.4419], ["Ga", 0.3333, 0.5, 0.4419], ["Ga", 0.5, 0.8333, 0.4419], ["Ga", 0.5, 0.3333, 0.4419], ["Ga", 0.6667, 0.6667, 0.4419], ["Ga", 0.8333, 1.0, 0.4419], ["Ga", 0.6667, 0.1667, 0.4419], ["Ga", 0.8333, 0.5, 0.4419], ["Ga", 0.0, 0.8333, 0.4419], ["Ga", 1.0, 0.3333, 0.4419], ["N", 0.0, 0.5, 0.4279], ["N", 0.1667, 0.8333, 0.4279], ["N", 0.0, 0.0, 0.4279], ["N", 0.1667, 0.3333, 0.4279], ["N", 0.3333, 0.6667, 0.4279], ["N", 0.3333, 0.1667, 0.4279], ["N", 0.5, 0.5, 0.4279], ["N", 0.6667, 0.8333, 0.4279], ["N", 0.5, 0.0, 0.4279], ["N", 0.6667, 0.3333, 0.4279], ["N", 0.8333, 0.6667, 0.4279], ["N", 0.8333, 0.1667, 0.4279], ["Ga", 0.0, 0.5, 0.3852], ["Ga", 0.1667, 0.8333, 0.3852], ["Ga", 0.0, 0.0, 0.3852], ["Ga", 0.1667, 0.3333, 0.3852], ["Ga", 0.3333, 0.6667, 0.3852], ["Ga", 0.3333, 0.1667, 0.3852], ["Ga", 0.5, 0.5, 0.3852], ["Ga", 0.6667, 0.8333, 0.3852], ["Ga", 0.5, 0.0, 0.3852], ["Ga", 0.6667, 0.3333, 0.3852], ["Ga", 0.8333, 0.6667, 0.3852], ["Ga", 0.8333, 0.1667, 0.3852], ["N", 0.1667, 0.6667, 0.3713], ["N", 0.3333, 1.0, 0.3713], ["N", 0.1667, 0.1667, 0.3713], ["N", 0.3333, 0.5, 0.3713], ["N", 0.5, 0.8333, 0.3713], ["N", 0.5, 0.3333, 0.3713], ["N", 0.6667, 0.6667, 0.3713], ["N", 0.8333, 1.0, 0.3713], ["N", 0.6667, 0.1667, 0.3713], ["N", 0.8333, 0.5, 0.3713], ["N", 0.0, 0.8333, 0.3713], ["N", 1.0, 0.3333, 0.3713], ["H", 0.3333, 1.0, 0.349], ["H", 0.1667, 0.1667, 0.349], ["H", 0.3333, 0.5, 0.349], ["H", 0.5, 0.8333, 0.349], ["H", 0.6667, 0.6667, 0.349], ["H", 0.6667, 0.1667, 0.349], ["H", 0.8333, 0.5, 0.349], ["H", 0.0, 0.8333, 0.349], ["H", 1.0, 0.3333, 0.349], ["Ga", 0.9994, 0.497, 0.0001], ["Ga", 0.1715, 0.8354, 0.002], ["Ga", 0.0012, 0.9991, 0.0016], ["Ga", 0.1666, 0.3365, 0.997], ["Ga", 0.3401, 0.664, 0.999], ["Ga", 0.3348, 0.1616, 0.0022], ["Ga", 0.4979, 0.4983, 0.0003], ["Ga", 0.6729, 0.8342, 0.999], ["Ga", 0.5013, 0.9994, 0.9984], ["Ga", 0.6728, 0.3373, 0.001], ["Ga", 0.8351, 0.6674, 0.0013], ["Ga", 0.8332, 0.1655, 0.9999], ["N", 0.17, 0.6638, 0.0131], ["N", 0.3368, 0.9981, 0.0159], ["N", 0.1681, 0.1692, 0.0125], ["N", 0.3321, 0.4965, 0.0141], ["N", 0.5055, 0.8326, 0.0126], ["N", 0.5022, 0.3332, 0.0143], ["N", 0.6667, 0.6647, 0.0137], ["N", 0.8348, 0.0004, 0.0144], ["N", 0.6674, 0.1674, 0.0135], ["N", 0.8388, 0.5041, 0.0146], ["N", 0.0025, 0.8323, 0.0149], ["N", 0.0012, 0.3329, 0.0138], ["Ga", 0.1673, 0.6658, 0.0561], ["Ga", 0.3344, 0.9997, 0.0573], ["Ga", 0.1669, 0.1681, 0.056], ["Ga", 0.3325, 0.4992, 0.0563], ["Ga", 0.5008, 0.8334, 0.0557], ["Ga", 0.5006, 0.3338, 0.0566], ["Ga", 0.6662, 0.6665, 0.0564], ["Ga", 0.8329, 0.0001, 0.0566], ["Ga", 0.6663, 0.1663, 0.0561], ["Ga", 0.8344, 0.5007, 0.057], ["Ga", 0.0005, 0.8331, 0.0571], ["Ga", 0.0006, 0.3332, 0.0562], ["N", 0.0, 0.5, 0.0706], ["N", 0.1667, 0.8333, 0.0706], ["N", 0.0, 0.0, 0.0706], ["N", 0.1667, 0.3333, 0.0706], ["N", 0.3333, 0.6667, 0.0706], ["N", 0.3333, 0.1667, 0.0706], ["N", 0.5, 0.5, 0.0706], ["N", 0.6667, 0.8333, 0.0706], ["N", 0.5, 0.0, 0.0706], ["N", 0.6667, 0.3333, 0.0706], ["N", 0.8333, 0.6667, 0.0706], ["N", 0.8333, 0.1667, 0.0706], ["Ga", 0.0, 0.5, 0.1133], ["Ga", 0.1667, 0.8333, 0.1133], ["Ga", 0.0, 0.0, 0.1133], ["Ga", 0.1667, 0.3333, 0.1133], ["Ga", 0.3333, 0.6667, 0.1133], ["Ga", 0.3333, 0.1667, 0.1133], ["Ga", 0.5, 0.5, 0.1133], ["Ga", 0.6667, 0.8333, 0.1133], ["Ga", 0.5, 0.0, 0.1133], ["Ga", 0.6667, 0.3333, 0.1133], ["Ga", 0.8333, 0.6667, 0.1133], ["Ga", 0.8333, 0.1667, 0.1133], ["N", 0.1667, 0.6667, 0.1272], ["N", 0.3333, 1.0, 0.1272], ["N", 0.1667, 0.1667, 0.1272], ["N", 0.3333, 0.5, 0.1272], ["N", 0.5, 0.8333, 0.1272], ["N", 0.5, 0.3333, 0.1272], ["N", 0.6667, 0.6667, 0.1272], ["N", 0.8333, 1.0, 0.1272], ["N", 0.6667, 0.1667, 0.1272], ["N", 0.8333, 0.5, 0.1272], ["N", 0.0, 0.8333, 0.1272], ["N", 1.0, 0.3333, 0.1272], ["Ga", 0.1667, 0.6667, 0.1699], ["Ga", 0.3333, 1.0, 0.1699], ["Ga", 0.1667, 0.1667, 0.1699], ["Ga", 0.3333, 0.5, 0.1699], ["Ga", 0.5, 0.8333, 0.1699], ["Ga", 0.5, 0.3333, 0.1699], ["Ga", 0.6667, 0.6667, 0.1699], ["Ga", 0.8333, 1.0, 0.1699], ["Ga", 0.6667, 0.1667, 0.1699], ["Ga", 0.8333, 0.5, 0.1699], ["Ga", 0.0, 0.8333, 0.1699], ["Ga", 1.0, 0.3333, 0.1699], ["N", 0.0, 0.5, 0.1838], ["N", 0.1667, 0.8333, 0.1838], ["N", 0.0, 0.0, 0.1838], ["N", 0.1667, 0.3333, 0.1838], ["N", 0.3333, 0.6667, 0.1838], ["N", 0.3333, 0.1667, 0.1838], ["N", 0.5, 0.5, 0.1838], ["N", 0.6667, 0.8333, 0.1838], ["N", 0.5, 0.0, 0.1838], ["N", 0.6667, 0.3333, 0.1838], ["N", 0.8333, 0.6667, 0.1838], ["N", 0.8333, 0.1667, 0.1838], ["Ga", 0.0, 0.5, 0.2265], ["Ga", 0.1667, 0.8333, 0.2265], ["Ga", 0.0, 0.0, 0.2265], ["Ga", 0.1667, 0.3333, 0.2265], ["Ga", 0.3333, 0.6667, 0.2265], ["Ga", 0.3333, 0.1667, 0.2265], ["Ga", 0.5, 0.5, 0.2265], ["Ga", 0.6667, 0.8333, 0.2265], ["Ga", 0.5, 0.0, 0.2265], ["Ga", 0.6667, 0.3333, 0.2265], ["Ga", 0.8333, 0.6667, 0.2265], ["Ga", 0.8333, 0.1667, 0.2265], ["N", 0.1667, 0.6667, 0.2405], ["N", 0.3333, 1.0, 0.2405], ["N", 0.1667, 0.1667, 0.2405], ["N", 0.3333, 0.5, 0.2405], ["N", 0.5, 0.8333, 0.2405], ["N", 0.5, 0.3333, 0.2405], ["N", 0.6667, 0.6667, 0.2405], ["N", 0.8333, 1.0, 0.2405], ["N", 0.6667, 0.1667, 0.2405], ["N", 0.8333, 0.5, 0.2405], ["N", 0.0, 0.8333, 0.2405], ["N", 1.0, 0.3333, 0.2405], ["H", 0.3333, 1.0, 0.2627], ["H", 0.1667, 0.1667, 0.2627], ["H", 0.3333, 0.5, 0.2627], ["H", 0.5, 0.8333, 0.2627], ["H", 0.6667, 0.6667, 0.2627], ["H", 0.6667, 0.1667, 0.2627], ["H", 0.8333, 0.5, 0.2627], ["H", 0.0, 0.8333, 0.2627], ["H", 1.0, 0.3333, 0.2627], ["O", 0.4692, 0.4729, 0.9605], ["Hf", 0.497, 0.3215, 0.9421], ["O", 0.6858, 0.1638, 0.693], ["O", 0.6821, 0.6115, 0.704], ["O", 0.5244, 0.7953, 0.7078], ["O", 0.97, 0.3155, 0.7617], ["O", 0.6274, 0.7259, 0.7599], ["O", 0.7189, 0.8323, 0.9594], ["O", 0.6371, 0.4283, 0.9103], ["O", 0.5959, 0.8456, 0.8064], ["O", 0.1706, 0.2548, 0.742], ["O", 0.6084, 0.374, 0.8559], ["Hf", 0.2639, 0.6986, 0.873], ["Hf", 0.1782, 0.669, 0.9409], ["O", 0.1776, 0.9982, 0.9045], ["O", 0.1415, 0.0172, 0.792], ["O", 0.0066, 0.1815, 0.9074], ["O", 0.6886, 0.3875, 0.9621], ["Hf", 0.6002, 0.9462, 0.6803], ["Hf", 0.9723, 0.3011, 0.9332], ["O", 0.0325, 0.3655, 0.8415], ["Hf", 0.5867, 0.3264, 0.8128], ["O", 0.8595, 0.0873, 0.807], ["Hf", 0.6641, 0.4895, 0.7411], ["O", 0.3569, 0.1458, 0.9629], ["O", 0.2826, 0.6003, 0.8342], ["Hf", 0.3275, 0.0169, 0.7925], ["Hf", 0.2612, 0.6702, 0.7933], ["Hf", 0.8479, 0.3655, 0.6772], ["O", 0.3517, 0.5473, 0.7791], ["O", 0.928, 0.9885, 0.7458], ["O", 0.5146, 0.598, 0.9036], ["Hf", 0.9721, 0.5, 0.7448], ["O", 0.6718, 0.1243, 0.8613], ["O", 0.3431, 0.6477, 0.6512], ["O", 0.7551, 0.3112, 0.8075], ["O", 0.44, 0.9957, 0.7038], ["O", 0.1515, 0.3568, 0.9568], ["O", 0.1293, 0.6504, 0.723], ["Hf", 0.3054, 0.3326, 0.7738], ["O", 0.3048, 0.8182, 0.9116], ["O", 0.144, 0.8532, 0.6527], ["O", 0.8278, 0.6288, 0.8866], ["O", 0.8753, 0.8562, 0.7932], ["Hf", 0.4945, 0.1699, 0.6766], ["O", 0.0256, 0.6801, 0.9179], ["O", 0.9781, 0.4725, 0.6483], ["O", 0.8384, 0.3581, 0.9093], ["O", 0.9273, 0.7953, 0.6925], ["O", 0.3131, 0.1376, 0.6571], ["Hf", 0.6585, 0.2603, 0.8849], ["Hf", 0.2808, 0.8454, 0.7308], ["O", 0.8712, 0.8449, 0.9157], ["Hf", 0.9312, 0.3027, 0.8052], ["O", 0.0596, 0.5402, 0.7862], ["O", 0.8402, 0.6917, 0.9592], ["Hf", 0.3479, 0.9912, 0.934], ["Hf", 0.34, 0.4912, 0.9253], ["O", 0.3366, 0.5177, 0.6968], ["O", 0.0619, 0.1491, 0.6885], ["O", 0.8979, 0.181, 0.6503], ["P", 0.3363, 0.5129, 0.6639], ["Hf", 0.6318, 0.5607, 0.8765], ["O", 0.4152, 0.2327, 0.7832], ["Hf", 0.0016, 0.8561, 0.7603], ["O", 0.9896, 0.4989, 0.9583], ["Hf", 0.0153, 0.0407, 0.8204], ["O", 0.4669, 0.4586, 0.7439], ["Hf", 0.168, 0.1744, 0.8935], ["Hf", 0.1161, 0.9679, 0.6798], ["O", 0.2655, 0.3947, 0.8817], ["Hf", 0.2248, 0.3875, 0.8398], ["P", 0.9287, 0.0844, 0.6696], ["O", 0.8852, 0.6459, 0.7507], ["O", 0.5432, 0.2822, 0.7136], ["O", 0.364, 0.7463, 0.7542], ["O", 0.5021, 0.0141, 0.6504], ["O", 0.3268, 0.2961, 0.9208], ["O", 0.2029, 0.3835, 0.6516], ["O", 0.1935, 0.5485, 0.908], ["O", 0.3491, 0.8603, 0.8125], ["O", 0.7345, 0.0727, 0.7484], ["Hf", 0.0188, 0.8166, 0.8847], ["O", 0.1954, 0.839, 0.9624], ["O", 0.3309, 0.6389, 0.9589], ["P", 0.8528, 0.8385, 0.9479], ["O", 0.6608, 0.3145, 0.6522], ["O", 0.6469, 0.6599, 0.8405], ["O", 0.135, 0.2693, 0.8015], ["O", 0.1778, 0.8291, 0.7697], ["O", 0.8432, 0.1766, 0.9606], ["O", 0.4151, 0.427, 0.8183], ["P", 0.8113, 0.6479, 0.6853], ["Hf", 0.4471, 0.6355, 0.7346], ["O", 0.7471, 0.3611, 0.7478], ["O", 0.4645, 0.5041, 0.6522], ["O", 0.1677, 0.1761, 0.8497], ["O", 0.4827, 0.1138, 0.8229], ["O", 0.9605, 0.9865, 0.6501], ["O", 0.7855, 0.6324, 0.6524], ["O", 0.9757, 0.916, 0.8541], ["O", 0.6483, 0.5048, 0.7869], ["O", 0.9579, 0.3519, 0.7097], ["O", 0.4886, 0.9905, 0.9594], ["Hf", 0.5463, 0.9645, 0.8341], ["O", 0.8148, 0.0202, 0.6928], ["Hf", 0.6148, 0.1569, 0.7357], ["Hf", 0.9778, 0.1884, 0.7314], ["Hf", 0.5612, 0.6217, 0.8025], ["O", 0.8463, 0.5322, 0.6959], ["O", 0.4966, 0.1611, 0.9113], ["O", 0.9829, 0.9606, 0.9622], ["O", 0.1624, 0.9435, 0.7203], ["Hf", 0.7512, 0.9297, 0.7742], ["O", 0.6607, 0.875, 0.6486], ["Hf", 0.8366, 0.5278, 0.9286], ["O", 0.442, 0.0263, 0.7583], ["O", 0.1334, 0.7565, 0.8614], ["O", 0.4576, 0.8409, 0.8653]]}, "definitions": "The barrier for holes is the channel's valence edge less the insulator's, and that for electrons is the insulator's conduction edge less the channel's. By our own rule, the glass's valence edge passes over one filled level for every 20 anions, which in oxides usually puts it 0.2 to 0.7 eV under the highest, and with nitrogen can put it further. Its conduction edge passes over up to as many empty levels that are spread over fewer than ten atoms.", "run_times": ["r²SCAN and HSE06 on the channel's crystal (4 atoms): 11 s on 16 vCPUs (Intel Xeon).", "melt, quench and vibrations of the glass with PET-MAD, 6 runs (110 atoms): 2,249 to 2,726 s each on 4 vCPUs (AMD EPYC).", "r²SCAN relaxation of the glass in the DFT code, 6 runs (110 atoms): 255 to 842 s each on 16 vCPUs (AMD EPYC).", "levels of the glass in the DFT code, once with HSE06 and twice with dielectric-dependent PBE0, 6 runs (110 atoms): 584 to 987 s each on 16 vCPUs (AMD EPYC, Intel Xeon).", "melt and quench of the insulator on the channel with PET-MAD, 10 runs (287 atoms): 633 to 1,623 s each on 16 vCPUs (AMD EPYC, Intel Xeon).", "r²SCAN relaxation of the stack in the DFT code, 10 runs (377 atoms): 579 to 1,246 s each on 16 vCPUs (AMD EPYC)."]}